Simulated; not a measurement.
{"formula": "MnNiIr2", "space_group": "I-4m2", "property": "relaxed structure and formation energy", "method": {"name": "r²SCAN", "program": "our DFT code", "known_error": "On magnetic metals in our tests, it missed measured formation enthalpies by 0.08 eV per atom and volumes by 2% on average. Its competing phases and elements may have used any of our builds. Put on one zero, their energies agreed within 0.13 meV per atom in nine of ten, but about one magnetic run in fifty ended in another state."}, "notes": ["A learned potential took the relaxation's first steps, and DFT finished it. No distortion of lower symmetry was looked for, except any that an order of spins or orbitals brings, so the crystal may be unstable against one.", "The values with spin–orbit coupling rest on a further run, with no atom moved and the spins started along c. All the others leave it out. In our tests on six compounds, our DFT code and VASP differed by 0.01 eV per atom on average in the coupling's effect on the formation energy.", "The hull is built from a list of measured and predicted phases of these elements, in the same method. Most of those were relaxed by a learned potential and then loosely by DFT, which in a few left the potential's cell as it was.", "In our tests the cohesive energies of 22 transition metals missed by 0.4 eV per atom on average, and a compound carries its elements' errors in proportion.", "The states at the Fermi level are averaged over about 0.1 eV.", "A label such as Ir1 counts that element's sites, in the structure's order.", "The formation energy is relative to antiferromagnetic δ-Mn (lower in r²SCAN than its usual form), ferromagnetic fcc Ni and fcc Ir.", "Our list of phases has no other structure of this formula, so none was compared.", "r²SCAN can give a metal moments that are too large, or that the real one lacks, and can choose the wrong order."], "structure": {"cell": {"a": 3.697, "c": 7.645}, "sites": [["Mn", "2a", 0, 0, 0], ["Ni", "2c", 0, 0.5, 0.25], ["Ir", "2b", 0, 0, 0.5], ["Ir", "2d", 0, 0.5, 0.75]], "relaxed_in": "r²SCAN", "before_relaxation": {"source": "a calculated one from the Alexandria database", "space_group": "I-4m2", "cell": {"a": 3.712, "c": 7.639}, "sites": [["Mn", "2a", 0, 0, 0], ["Ni", "2c", 0, 0.5, 0.25], ["Ir", "2b", 0, 0, 0.5], ["Ir", "2d", 0, 0.5, 0.75]]}}, "values": {"formation_energy_eV_per_atom": -0.187, "energy_above_hull_meV_per_atom": 59, "cohesive_energy_eV_per_atom": 5.72, "band_gap_eV": 0.0, "states_at_fermi_level_per_eV_per_atom": 1.08, "unenhanced_sommerfeld_coefficient_mJ_per_K2_per_mol_of_atoms": 2.54, "density_g_per_cm3": 15.83, "volume_Å3_per_atom": 13.06, "magnetic_order": "antiferromagnetic", "kind_of_order_is_decided_in_this_method": true, "net_moment_μB_per_formula_unit": 0.0, "formation_energy_with_spin_orbit_eV_per_atom": -0.199, "band_gap_with_spin_orbit_eV": 0.0, "states_at_fermi_level_with_spin_orbit_per_eV_per_atom": 0.97, "dimensions_of_bonding": 3, "is_polar": false, "nearest_neighbours_Å": {"Mn–Ir": 2.61, "Ni–Ir": 2.61}, "neighbours": {"Mn": "8 Ir (4 at 2.61 and 4 at 2.66 Å) and 4 Ni at 2.66 Å [cuboctahedron]", "Ni": "8 Ir (4 at 2.61 and 4 at 2.66 Å) and 4 Mn at 2.66 Å [cuboctahedron]", "Ir1": "4 Mn at 2.61 Å, 4 Ni at 2.66 Å and 4 Ir at 2.66 Å [cuboctahedron]", "Ir2": "4 Ni at 2.61 Å, 4 Mn at 2.66 Å and 4 Ir at 2.66 Å [cuboctahedron]"}, "shortest_distances_of_other_pairs_Å": {"Mn–Mn": 3.7, "Ni–Ni": 3.7}, "lowest_mixture_of_other_formulas": [{"formula": "MnIr", "space_group": "P4/mmm", "share_of_atoms": 0.5, "formation_energy_eV_per_atom": -0.471, "structure_is_by_analogy": true}, {"formula": "NiIr", "space_group": "I4_1/amd", "share_of_atoms": 0.5, "formation_energy_eV_per_atom": -0.021, "structure_is_from": "Alexandria"}], "energy_above_that_mixture_meV_per_atom": 59}, "run_times": {"relaxation_and_ground_state": ["The learned potential PET-OMat, first guess at the structure, which DFT may not use (4 atoms): 8 s on 4 vCPUs (AMD EPYC).", "Our DFT code, r²SCAN single point, 7 runs (spin-polarised): from 12 s (4 atoms, 200 k-points) to 79 s (8 atoms, 968 k-points) on 4 vCPUs (Intel Xeon), summing to 3.3 min.", "Our DFT code, r²SCAN single point, 3 runs (spin-polarised, light settings): from 13 s (8 atoms, 512 k-points) to 29 s (16 atoms, 216 k-points) on 16 vCPUs, summing to 71 s.", "Our DFT code, r²SCAN relaxation (4 atoms, 800 k-points, spin-polarised, 6 steps): 29 s on 4 vCPUs (Intel Xeon).", "Our DFT code, r²SCAN relaxation, 3 runs (spin-polarised, 5 steps): from 25 s (8 atoms, 384 k-points) to 31 s (8 atoms, 968 k-points) on 16 vCPUs (Intel Xeon), summing to 84 s.", "Our DFT code, r²SCAN single point with band energies (8 atoms, 968 k-points, bands at 205 k-points, spin-polarised): 42 s on 16 vCPUs (Intel Xeon).", "Our DFT code, r²SCAN single point with density of states (8 atoms, 216 k-points, 1,728-point k-mesh for the density of states, spin-polarised): 18 s on 16 vCPUs (Intel Xeon).", "Our DFT code, r²SCAN+SOC single point with density of states (8 atoms, 216 k-points, 1,728-point k-mesh for the density of states): 24 s on 16 vCPUs (Intel Xeon).", "Together these used 79 vCPU-minutes."]}}